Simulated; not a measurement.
{"formula": "LaMn4Al8", "space_group": "I4/mmm", "property": "plasma frequency and Fermi velocity", "method": {"name": "r²SCAN", "program": "The DFT code and BoltzTraP2 26.3.1", "known_error": "In our tests on 28 metals, its plasma frequencies missed the measured ones by 13% in the median and were mostly too high, most of all in the magnets Fe and FeSn, at 1.7 and 2.6 times the measured."}, "notes": ["BoltzTraP2 interpolated the bands from 357 irreducible k-points. The sums over the Fermi surface are at 300 K, without spin–orbit coupling. The plasma frequency is Drude's, unscreened. All electrons are taken to have one mean free path λ, which isn't calculated. Correlations that make electrons heavier are left out.", "These are the figures of the magnetic order that is given, and can change much with that order.", "The remaining notes are on the crystal's structure and ground state.", "A non-collinear magnetic order, of which none was calculated, may be lower.", "r²SCAN can give a metal moments that are too large, or that the real one lacks, and can choose the wrong order."], "caution": "The crystal's structure or ground state is in some doubt; see the notes after the results.", "structure": {"cell": {"a": 9.046, "c": 5.141}, "sites": [["La", "2a", 0, 0, 0], ["Mn", "8f", 0.25, 0.25, 0.25], ["Al", "8i", 0.3462, 0, 0], ["Al", "8j", 0.2736, 0.5, 0]], "relaxed_in": "r²SCAN", "starting_structure": "a calculated one from the Materials Project"}, "values": {"plasma_frequency_eV": 2.57, "rms_fermi_velocity_1e5_m_per_s": 3.52, "resistivity_times_mean_free_path_1e-16_ohm_m2": 27.6, "lowest_plasma_frequency_eV": 2.42, "highest_plasma_frequency_eV": 2.86, "resistivity_times_mean_free_path_along_best_axis_1e-16_ohm_m2": 21.3, "resistivity_times_mean_free_path_along_worst_axis_1e-16_ohm_m2": 32.4}, "ground_state": {"method": "r²SCAN", "program": "dft", "energy_above_hull_meV_per_atom": 17, "magnetic_order": "antiferromagnetic"}, "notes_on_the_results": {"notes": ["The plasma frequency is 2.42 eV in the ab plane and 2.86 along c, with a root mean square of 2.57.", "The resistivity times λ is 32.4 × 10⁻¹⁶ Ω m² in the ab plane and 21.3 along c, with a harmonic mean of 27.6.", "The remaining notes are on the crystal's structure and ground state.", "Against the structure on which the magnetic orders were first compared, the lowest one's relaxation strains the crystal by up to 1.7%."]}, "run_times": {"this_property": ["r²SCAN single point with band energies, 7 runs (26 atoms, 324 k-points, spin-polarised): from 40 s (bands at 30 k-points) to 1.9 min (bands at 357 k-points) on 16 vCPUs (AMD EPYC), summing to 9.5 min.", "BoltzTraP2, band interpolation and Boltzmann transport, 4 runs (26 atoms): from 3 s (20 bands, 30 irreducible k-points) to 3 s (22 bands, 357 irreducible k-points) on 4 vCPUs (AMD EPYC), summing to 12 s.", "Together these used 2.6 vCPU-hours."]}}